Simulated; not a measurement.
{"formula": "RbCuPdF5", "space_group": "Pnma", "property": "magnetic ground state among collinear orders", "method": {"name": "r²SCAN+U (U = 3 eV on Cu)", "program": "dft", "known_error": "It can choose the wrong order, or give one to a crystal that really has none, and on three antiferromagnets of divalent Cu in our tests, r²SCAN with a U made the strongest coupling 1.3 to 1.9 times the measured one. Its competing phases and elements may have used any of our builds. Put on one zero, their energies agreed within 0.13 meV per atom in nine of ten, but about one magnetic run in fifty ended in another state."}, "notes": ["The moments are spins alone, and a site's is that within a sphere whose radius is about 0.4 of its atom's shortest bond.", "A label such as F3 counts that element's sites, in the structure's order.", "In our tests on five chlorides and bromides, the gap in r²SCAN with a U was up to 1.5 eV too narrow. We have tested no fluoride, whose gap may be several eV too narrow.", "Where Cu is beyond divalent, the gap and the moments can be false: r²SCAN with a U gave both to LaCuO₃, whose films are paramagnetic metals (Wang et al., arXiv:2504.07369, 2025)."], "caution": "Some of these results are doubtful; see the notes after them.", "values": {"magnetic_order": "antiferromagnetic", "kind_of_order_is_decided_in_this_method": true, "net_moment_μB_per_formula_unit": 0.0, "site_moments_μB": {"Cu": [0.8, -0.8], "F3": [0.04, -0.04]}, "list_of_orders": [{"order": "the ground state's order (spins opposed in all of the Cu–Cu pairs at 3.59 Å, none at 6.23 Å and none at 6.24 Å)", "energy_meV_per_magnetic_atom": -11.6}, {"order": "spins opposed in all of the Cu–Cu pairs at 3.59 Å, half at 6.23 Å and all at 6.24 Å", "energy_meV_per_magnetic_atom": -11.6}, {"order": "spins opposed in all of the Cu–Cu pairs at 3.59 Å, half at 6.23 Å and none at 6.24 Å", "energy_meV_per_magnetic_atom": -11.6}, {"order": "spins opposed in all of the Cu–Cu pairs at 3.59 Å, all at 6.23 Å and none at 6.24 Å", "energy_meV_per_magnetic_atom": -11.5}, {"order": "parallel spins", "energy_meV_per_magnetic_atom": 0}]}, "structure": {"cell": {"a": 6.243, "b": 7.174, "c": 10.775}, "sites": [["Rb", "4c", 0.027, 0.25, 0.3511], ["Cu", "4a", 0, 0, 0], ["Pd", "4c", 0.1962, 0.25, 0.7], ["F", "4c", 0.0324, 0.25, 0.0641], ["F", "8d", 0.1693, 0.05, 0.8231], ["F", "8d", 0.2195, 0.057, 0.5678]], "relaxed_in": "r²SCAN+U (U = 3 eV on Cu)", "starting_structure": "a calculated one from the Materials Project"}, "ground_state": {"method": "r²SCAN+U", "program": "dft", "energy_above_hull_meV_per_atom": 12}, "notes_on_the_results": {"notes": ["By their coarse meshes of k-points, the list's energies can be several meV off.", "Spins are opposed in all of the Cu–Cu pairs at 3.59 Å. The spins form alternating (010) layers, 3.6 Å apart.", "This is the lowest state found from 15 collinear starts. The list's distances and energies, per Cu, are from rougher runs with fewer k-points, on the structure relaxed from parallel spins. With the full k-points, and relaxed only where that promised a gain, this state lies 11.6 meV per Cu below parallel spins. Relaxing this order promised next to no gain, so its structure is the one to which the parallel start relaxed. The list leaves out further states, from −5.8 up.", "The electrons with a U may settle in several states, and this is the lowest that a search found in this cell."]}}